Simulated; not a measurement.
{"formula": "BaAgPoF", "space_group": "P4/nmm", "property": "refractive index and optical absorption", "method": {"name": "r²SCAN with spin–orbit coupling, by independent particles, with the shift that would give HSE06's gap without the coupling, and without excitons, local fields or phonons", "program": "dft", "known_error": "In our tests it missed 15 measured gaps of compounds of Tl, Pb or Bi by 0.4 eV on average, mostly too low, and eight refractive indices were 4% too high."}, "notes": ["Each transition is smeared by 0.1 eV, which limits how well an onset is placed.", "The remaining notes are on the crystal's structure and ground state.", "Nearly all the compounds of Po from which the hull is built are copies of like elements' compounds, so a missing competing phase is likelier than usual.", "Without spin–orbit coupling, the gap in r²SCAN+rVV10 of a compound of Pb, Bi or Po can be far wider than the real one, as it is in PbTe and Bi₂Te₃.", "With spin–orbit coupling a gap in r²SCAN+rVV10 is usually too narrow, so it needn't be nearer the real one than the gap without."], "caution": "Some of these results are doubtful; see the notes after them.", "values": {"refractive_index_at_long_wavelengths": 2.7, "electronic_permittivity": 7.28, "refractive_index_at_589_nm": 3.04, "refractive_index_at_589_nm_by_polarisation": {"across c": 3.09, "along c": 2.94}, "birefringence_at_long_wavelengths": 0.15, "birefringence_at_589_nm": 0.143, "abbe_number": null, "onset_of_direct_absorption_at_1_per_μm_eV": 1.19, "onset_above_band_gap_eV": 0.09, "onset_of_direct_absorption_at_10_per_μm_eV": 2.42, "direct_absorption_at_589_nm_per_μm": 6.1, "efficiency_of_an_ideal_solar_cell_0.5_μm_thick_by_direct_absorption_percent": 28.9}, "structure": {"origin_choice": 2, "cell": {"a": 4.608, "c": 9.649}, "sites": [["Ba", "2c", 0.25, 0.25, 0.3592], ["Ag", "2a", 0.75, 0.25, 0], ["Po", "2c", 0.25, 0.25, 0.8077], ["F", "2b", 0.75, 0.25, 0.5]], "relaxed_in": "r²SCAN+rVV10", "starting_structure": "a guess, made by putting other elements into another crystal's structure, with its cell estimated from like compounds, by learned potentials and a fit to DFT's volumes"}, "ground_state": {"method": "r²SCAN+rVV10", "program": "dft", "energy_above_hull_meV_per_atom": 0, "magnetic_order": "none"}, "notes_on_the_results": {"notes": ["Every transition is moved up by 0.29 eV, which without the coupling would make the least direct gap 1.68 eV, as in HSE06. The coupling narrows r²SCAN's least direct gap by 0.59 eV, to 0.81 eV, which the shift makes 1.10 eV. It narrows r²SCAN's band gap by 0.59 eV, and the same change turns the 1.68 eV in HSE06 into 1.10 eV.", "Some polarisation reaches 1 per μm at 1.14 eV, and at 1.79 eV all of them do, a spread of 0.65 eV. By axis, it is first reached at 1.14 eV across c and 1.79 eV along c.", "Up to 8 eV, the mean ε₂, smoothed by 0.1 eV, has peaks of 10 at 4.2 eV, 5.5 at 5.9 eV and 4.4 at 7.3 eV.", "Light of 589 nm lies above the direct gap, so the index there is the real part of a complex one, which we haven't tested and which can change fast with the wavelength. The mean index rises by 0.1844 from 656 to 486 nm, for an Abbe number of 11.1, which doesn't count, since the crystal absorbs at or near those wavelengths.", "Sunlight (AM1.5G) offers 44.3 mA/cm² above the band gap of 1.10 eV, of which a film 500 nm thick on a mirror, with no reflection at its front, absorbs 39.1. With only the radiative loss of a perfect absorber with that gap, a film's efficiency would be 28.9%.", "Without the coupling, by the same functional and shift, absorption would reach 1 per μm at 1.73 eV, which is 0.05 eV above its band gap of 1.68 eV; the spread between polarisations would be 0.88 eV; at 589 nm the absorption would be 3.3 per μm and the index 2.94; a film's efficiency would be 26.7%."]}, "run_times": {"this_property": ["r²SCAN single point, 2 runs (8 atoms): 10 s (75 k-points) and 18 s (192 k-points) on 4 vCPUs (Intel Xeon).", "r²SCAN single point with band energies, 2 runs (8 atoms, 75 k-points): 6 s (bands at 3 k-points) and 32 s (bands at 58 k-points) on 4 vCPUs (Intel Xeon).", "HSE06 single point (8 atoms, 64 k-points): 27 s on 16 vCPUs (Intel Xeon).", "r²SCAN+SOC single point with band energies (8 atoms, 75 k-points, with a search for the band edges over many further k-points): 1.9 min on 16 vCPUs (Intel Xeon).", "r²SCAN+SOC single point with independent-particle optics (8 atoms, 128 k-points, 8,192-point k-mesh for the optics, 96 empty bands): 22 min on 32 vCPUs (AMD EPYC).", "r²SCAN single point with independent-particle optics (8 atoms, 128 k-points, 8,192-point k-mesh for the optics, 48 empty bands): 3.4 min on 16 vCPUs (Intel Xeon).", "r²SCAN single point with independent-particle optics (8 atoms, 72 k-points, 48 empty bands, k·p interpolation between the k-points): 3.2 min on 4 vCPUs (Intel Xeon).", "Together these used 14 vCPU-hours."]}}